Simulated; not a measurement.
{"formula": "Na2MgSi5O12", "space_group": "P2/c", "property": "Seebeck coefficient against doping and temperature", "of": {"carriers": "holes"}, "method": {"name": "Boltzmann equation at a constant relaxation time, on HSE06's bands with spin–orbit coupling, as our own script fitted them to its levels and r²SCAN's", "program": "The DFT code and BoltzTraP2 26.3.1", "known_error": "In our only tests with gaps over 1 eV in r²SCAN, on three oxides and TiCoSb, whose gaps reach 2.2 eV, it fell short of all 14 measured coefficients, typically by a third. Our checks add no k-points between the lines that a note describes, so a value can occasionally be off by several times what they show, above all where many bands cross near an edge, as in a supercell."}, "notes": ["Each mass is that of one parabolic band with as many holes and the same conductivity or Seebeck coefficient.", "The values without an axis are for grains of all orientations side by side. In so low a symmetry the axes are the conductivity's principal ones, which are found anew at each doping and temperature.", "While one sign of carrier conducts, the coefficient depends on how the relaxation time changes with energy, and not on its length. The second set of values has scattering in proportion to the density of states, which in doped crystals missed measurements by more, nearly always falling short, and sometimes had the wrong sign.", "Doping only moves the Fermi level in the static crystal's bands, which is crude at 10²¹ per cm³. Phonon drag and polarons are left out, and whether the crystal can be so doped or so heated isn't calculated.", "The remaining notes are on the crystal's structure and ground state.", "The gap in r²SCAN is typically 20 to 30% too narrow, by our tests."], "caution": "Some of these results are doubtful; see the notes after them.", "structure": {"cell": {"a": 5.272, "b": 8.629, "c": 9.236, "beta": 104.62}, "sites": [["Na", "2e", 0, 0.052, 0.25], ["Na", "2f", 0.5, 0.4571, 0.25], ["Mg", "2e", 0, 0.6553, 0.25], ["Si", "2f", 0.5, 0.8469, 0.25], ["Si", "4g", 0.1989, 0.3351, 0.4628], ["Si", "4g", 0.3182, 0.1515, 0.0448], ["O", "4g", 0.0854, 0.2472, 0.0924], ["O", "4g", 0.1929, 0.4942, 0.9018], ["O", "4g", 0.2606, 0.1558, 0.8621], ["O", "4g", 0.3004, 0.307, 0.6439], ["O", "4g", 0.3168, 0.0151, 0.6243], ["O", "4g", 0.3994, 0.2336, 0.3872]], "relaxed_in": "r²SCAN", "starting_structure": "a measured one from the Crystallography Open Database"}, "values": {"net_doping_per_cm3": [1e+18, 1e+19, 1e+20, 1e+21], "seebeck_coefficient_microvolt_per_K": {"300 K": [755, 557, 359, 169], "600 K": [826, 628, 430, 233], "900 K": [858, 660, 461, 263]}, "seebeck_coefficient_with_scattering_by_density_of_states_microvolt_per_K": {"300 K": [713, 515, 318, 137], "600 K": [818, 620, 422, 231], "900 K": [867, 669, 471, 276]}, "seebeck_coefficient_by_axis_microvolt_per_K": {"best conducting": {"300 K": [743, 545, 347, 156], "600 K": [818, 620, 422, 226], "900 K": [852, 654, 456, 258]}, "second": {"300 K": [793, 594, 397, 206], "600 K": [841, 642, 444, 244], "900 K": [857, 659, 460, 260]}, "third": {"300 K": [776, 577, 380, 184], "600 K": [854, 656, 458, 262], "900 K": [905, 707, 508, 312]}}, "conductivity_over_relaxation_time_1e18_per_ohm_m_s": {"300 K": [0.0026, 0.026, 0.25, 2.1], "600 K": [0.0015, 0.015, 0.15, 1.4], "900 K": [0.0012, 0.012, 0.12, 1.1]}, "conductivity_over_relaxation_time_by_axis_1e18_per_ohm_m_s": {"best conducting": {"300 K": [0.0057, 0.057, 0.55, 4.4], "600 K": [0.0031, 0.031, 0.3, 2.8], "900 K": [0.0024, 0.024, 0.24, 2.2]}, "second": {"300 K": [0.0015, 0.015, 0.15, 1.4], "600 K": [0.0011, 0.011, 0.11, 1.1], "900 K": [0.00094, 0.0094, 0.093, 0.9]}, "third": {"300 K": [0.00046, 0.0046, 0.045, 0.41], "600 K": [0.00032, 0.0032, 0.032, 0.31], "900 K": [0.0003, 0.003, 0.03, 0.3]}}, "fermi_level_below_the_valence_band_top_eV": {"300 K": [-0.18, -0.12, -0.06, 0.01], "600 K": [-0.41, -0.29, -0.17, -0.05], "900 K": [-0.65, -0.47, -0.29, -0.11]}, "conductivity_mass_in_electron_masses": {"300 K": [11, 11, 11, 14], "600 K": [19, 19, 19, 20], "900 K": [23, 23, 24, 25]}, "seebeck_mass_in_electron_masses": {"300 K": [7.6, 7.6, 7.6, 7.3], "600 K": [6.6, 6.6, 6.6, 6.4], "900 K": [5.6, 5.6, 5.6, 5.4]}, "highest_power_factor_over_relaxation_time_1e10_W_per_m_K2_s": {"300 K": 6.0, "600 K": 7.6, "900 K": 8.0}, "doping_at_that_power_factor_per_cm3": {"300 K": 8e+20, "600 K": 1e+21, "900 K": 1e+21}, "seebeck_coefficient_at_that_power_factor_microvolt_per_K": {"300 K": 187, "600 K": 233, "900 K": 263}, "gap_of_these_bands_eV": 7.0}, "ground_state": {"method": "r²SCAN", "program": "dft", "energy_above_hull_meV_per_atom": 13, "magnetic_order": "none"}, "notes_on_the_results": {"notes": ["The holes are so heavy that they may hop rather than move in bands, which the calculation assumes.", "The bands are r²SCAN's, corrected by a fit to HSE06's own levels at 37 k-points. Near the edges the fit misses a point that is left out of it by about 1 meV, on average.", "The bands have a gap of 7.00 eV, against a gap of 5.92 eV in r²SCAN with spin–orbit coupling.", "Within 0.3 eV of their top, the valence bands have maxima at the zone-boundary point k = (0, 0.5, 0) (one valley), at the zone-boundary point k = (0, 0.5, 0) (one valley, 0.05 eV lower) and at the zone-boundary point k = (0, 0.5, 0) (one valley, 0.12 eV lower). Here k is in the reciprocal axes of the conventional cell. Valleys with a barrier of under 15 meV between them count as one. Where two bands cross, the interpolation can make the crossing look like a valley.", "The sums count the calculated bands' states within 1.2 eV of the band edges, with BoltzTraP2's limit on the Fermi function's argument (fd._FD_XMAX) set to 60. For the second set, our script finds the mean squared velocity at each energy in bins of 0.005 meV, on up to eight randomly shifted k-meshes.", "BoltzTraP2 interpolated the bands from 732 k-points that symmetry leaves distinct, and misses further points near the edges by about 1 meV. The crystal's lattice planes lie up to 8.9 Å apart, so each k-point near a band edge was put on a line of 16 across the zone, at right angles to those planes. As a check, the sums were repeated with lines of half as many, and with a Fourier series that is smoother from one line to the next, each time with other random shifts. That changes the given tables of Seebeck coefficients and conductivities by 3% or less, with a coefficient's size taken as at least 86 μV/K and at most 500.", "The highest power factor is sought among the dopings of 10¹⁷ to 10²¹ per cm³ that give the coefficient the carriers' own sign, and leave the Fermi level within 0.5 eV of the gap. At 600 and 900 K it is still rising at one of those limits."]}, "run_times": {"this_property": ["r²SCAN+SOC single point with band energies, 5 runs (40 atoms, 24 k-points): from 26 s (bands at 7 k-points) to 82 s (bands at 38 k-points) on 16 vCPUs, summing to 4.2 min.", "Gaussian-process model of a hybrid's correction to the bands, 3 runs: 1 to 2 s each on 4 vCPUs (AMD EPYC), summing to 4 s.", "HSE06+SOC single point with band energies, 5 runs (40 atoms, 12 k-points, bands at 6 k-points, light settings): 1.9 to 2.7 min each on 32 vCPUs (Intel Xeon), summing to 11 min.", "r²SCAN+SOC single point with band energies, 10 runs (40 atoms, 24 k-points): from 73 s to 2.9 min (both of those: bands at 64 k-points) on 16 vCPUs (Intel Xeon), summing to 18 min.", "BoltzTraP2, band interpolation and Boltzmann transport, 3 runs (40 atoms, 17 bands): from 30 s (732 irreducible k-points) to 31 s (369 irreducible k-points) on 4 vCPUs (AMD EPYC), summing to 92 s.", "BoltzTraP2, band interpolation and search for valleys (40 atoms, 17 bands, 96 irreducible k-points): 5 s on 4 vCPUs (AMD EPYC).", "Together these used 12 vCPU-hours."]}}